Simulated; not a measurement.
{"formula": "Mg6GeO8", "space_group": "Fm-3m", "property": "lattice thermal conductivity", "of": {"temperature_K": 300}, "method": {"name": "the phonons' Boltzmann equation with three-phonon, four-phonon and isotope scattering, and wave-like tunnelling between branches, on forces from r²SCAN", "program": "The DFT code, phono3py 4.13 and FourPhonon 1.3, with our own scripts for the force constants", "known_error": "In our test of r²SCAN near 300 K on 44 crystals that are bonded in three dimensions, it lay typically 13% above single crystals' measured values and 50% above polycrystals', and one in ten was off by a factor of 2."}, "notes": ["The crystal is taken as perfectly ordered, and any mixing of its elements on one kind of site, as in a solid solution, would usually lower the conductivity, and greatly if their masses differ widely.", "The conductivity is a mean over directions, for the perfect lattice as it is at 0 K, whether or not that survives to this temperature.", "The force constants were fitted to the forces in 42 randomly displaced supercells, with Born charges found by perturbation theory with r²SCAN.", "The strongest bonds set the cubic forces' share, which says little of a loosely held atom.", "The carriers' medians are weighted by the heat that each mode carries, and that of the free path needn't be the product of the other two. These medians follow whichever modes still carry the heat, so more scattering can raise them.", "Branches are counted from the lowest at each wavevector.", "The phonons' mesh has 729 wavevectors, and a listed mode's share of the heat is that of all its equivalent wavevectors together. The modes nearest Γ also stand for the longer waves that the mesh misses, so their shares, and those of the lowest frequencies, depend on the mesh.", "Tunnelling between branches is in the conductivity, and is left out of the shares of the heat and of the medians. Tunnelling isn't calculated again for any figure in grains, with one isotope or without four-phonon scattering.", "The grains' walls are taken to scatter every phonon.", "Wavevectors q are in the reciprocal axes of the conventional cell.", "The remaining notes are on the crystal's structure and ground state.", "The gap in r²SCAN is typically 20 to 30% too narrow, by our tests."], "values": {"conductivity_W_per_m_K": 15, "isotopically_pure_conductivity_W_per_m_K": 15, "conductivity_in_100_nm_grains_W_per_m_K": 9.0, "lattice_thermal_diffusivity_mm2_per_s": 4.9, "isochoric_heat_capacity_MJ_per_m3_K": 3.06, "heat_carriers": {"median_free_path_nm": 54, "median_speed_km_per_s": 5.2, "median_lifetime_ps": 9.4, "percent_of_heat_capacity_that_carries_half_the_heat": 0.7}, "frequency_below_which_heat_is_carried_cm-1": {"50%": 109, "90%": 329}, "percent_of_heat_by_frequency_cm-1": {"0 to 100": 43, "100 to 150": 28, "150 to 200": 12, "200 to 250": 4, "250 to 300": 3, "300 to 350": 2, "350 to 400": 2, "400 to 450": 2, "over 450": 4}, "percent_of_heat_by_branch": {"1": 20, "2": 35, "3": 28, "4": 1, "5": 1, "6": 0, "7 to 45": 14}, "modes_that_carry_the_most_heat": [{"branch": 3, "at": "q = (1/9, 1/9, 1/9)", "equivalent_wavevectors": 8, "frequency_cm-1": 69, "speed_km_per_s": 8.9, "lifetime_ps": 36, "percent_of_heat": 11.2}, {"branch": 1, "at": "q = (2/9, 0, 0)", "equivalent_wavevectors": 6, "frequency_cm-1": 50, "speed_km_per_s": 5.6, "lifetime_ps": 62, "percent_of_heat": 5.3}, {"branch": 2, "at": "q = (2/9, 0, 0)", "equivalent_wavevectors": 6, "frequency_cm-1": 50, "speed_km_per_s": 5.6, "lifetime_ps": 62, "percent_of_heat": 5.3}, {"branch": 2, "at": "q = (2/9, 2/9, 0)", "equivalent_wavevectors": 12, "frequency_cm-1": 72, "speed_km_per_s": 5.7, "lifetime_ps": 35, "percent_of_heat": 5.2}, {"branch": 2, "at": "q = (4/9, 2/9, 0)", "equivalent_wavevectors": 24, "frequency_cm-1": 111, "speed_km_per_s": 5.3, "lifetime_ps": 17, "percent_of_heat": 3.6}, {"branch": 3, "at": "q = (1/3, 1/9, 1/9)", "equivalent_wavevectors": 24, "frequency_cm-1": 124, "speed_km_per_s": 7.9, "lifetime_ps": 6.7, "percent_of_heat": 3.4}, {"branch": 3, "at": "q = (2/9, 2/9, 0)", "equivalent_wavevectors": 12, "frequency_cm-1": 108, "speed_km_per_s": 8.1, "lifetime_ps": 11, "percent_of_heat": 3.2}, {"branch": 2, "at": "q = (1/3, 1/9, 1/9)", "equivalent_wavevectors": 24, "frequency_cm-1": 79, "speed_km_per_s": 5.1, "lifetime_ps": 13, "percent_of_heat": 2.8}], "heat_capacity_weighted_anharmonic_linewidth_percent_of_frequency": 1.1, "cubic_forces_at_classical_thermal_displacements_percent_of_harmonic": 13, "four_phonon_percent_of_heat_carrying_phonons_scattering": 3, "tunnelling_percent_of_conductivity": 4}, "structure": {"cell": {"a": 8.386}, "sites": [["Mg", "24d", 0, 0.25, 0.25], ["Ge", "4a", 0, 0, 0], ["O", "8c", 0.25, 0.25, 0.25], ["O", "24e", 0.2274, 0, 0]], "relaxed_in": "r²SCAN", "starting_structure": "a calculated one from the Alexandria database"}, "ground_state": {"method": "r²SCAN", "program": "dft", "energy_above_hull_meV_per_atom": 11, "magnetic_order": "none"}, "notes_on_the_results": {"notes": ["The conductivity would be 4% higher without four-phonon scattering, and unchanged in the relaxation-time approximation.", "Our own correction for the longest sound waves, which phono3py's mesh samples poorly, gives 14% of the conductivity.", "A separate calculation of its harmonic spectrum, by frozen waves, found no imaginary mode at its own wavevectors."]}, "run_times": {"this_property": ["Drawing of randomly displaced supercells: 1 s on 4 vCPUs (AMD EPYC).", "r²SCAN single point, 28 runs: from 9 s (45 atoms, 4 k-points) to 24 s (75 atoms, 4 k-points) on 4 vCPUs, summing to 7.3 min.", "r²SCAN single point, 18 runs: from 6 s (60 atoms, 2×2×2 k-mesh) to 15 s (75 atoms, 12 k-points) on 16 vCPUs (AMD EPYC), summing to 3.0 min.", "r²SCAN DFPT permittivity and Born charges with their ground state (15 atoms, 4×4×4 k-mesh, 4×4×4 k-mesh for the density and further k-points of its own for the field's response): 17 s on 4 vCPUs (Intel Xeon).", "phono3py and FourPhonon, phonon Boltzmann transport with three-phonon scattering and randomly sampled four-phonon processes, after a fit of force constants to given forces (15 atoms, 729 three-phonon q-points): 1.7 min on 16 vCPUs (AMD EPYC).", "Together these used 1.8 vCPU-hours."]}}